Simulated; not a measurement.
{"formula": "Si2(CN2)N2", "space_group": "Aea2", "property": "core-level binding energy in X-ray photoemission", "of": {"line": "N 1s"}, "method": {"name": "HSE06 without the valence electrons' spin–orbit coupling, with a core electron taken out of one atom in a supercell of 84 atoms, and the valence electrons relaxed (ΔSCF)", "program": "dft", "known_error": "In our tests without moments, this calculation in HSE06 missed 25 measured lines of B to Ti by 0.45 eV on average, mostly on the low side."}, "notes": ["The hole leaves the supercell charged. The DFT code adds 0.61 eV for its periodic images, with the electrons' permittivity of 2.8 to 4.3 that it gives in r²SCAN.", "Counted from the valence band's top, an energy tells as much of that top as of the atom's charge, and a spectrum that is counted from the Fermi level would lie higher.", "The sites of N are numbered as the structure lists them, and a value without a site is the mean over its atoms.", "The energies are the calculation's own, with no measured line to set their scale. In the supercell, the DFT code's search for a lower state of the electrons was off. Satellites, vibrations and surfaces are left out.", "The remaining notes are on the crystal's structure and ground state.", "The gap in r²SCAN is typically 20 to 30% too narrow, by our tests."], "values": {"binding_energy_from_the_valence_band_top_eV": 395.43, "binding_energy_from_the_valence_band_top_by_site_eV": {"N1": 395.76, "N2": 395.1}, "counted_from": "the valence band's top"}, "structure": {"cell": {"a": 5.469, "b": 13.925, "c": 4.85}, "sites": [["Si", "8b", 0.0971, 0.2023, 0], ["C", "4a", 0, 0, 0.0489], ["N", "8b", 0.0286, 0.0856, 0.0551], ["N", "8b", 0.1257, 0.2281, 0.6543]], "relaxed_in": "r²SCAN", "starting_structure": "a calculated one from the Materials Project"}, "ground_state": {"method": "r²SCAN", "program": "dft", "energy_above_hull_meV_per_atom": 85, "magnetic_order": "none"}, "notes_on_the_results": {"notes": ["The same calculation in plain r²SCAN gives a mean of 396.54 eV. Part of that difference is the core's own, and alike in all of the element's crystals."]}, "run_times": {"this_property": ["HSE06 single point (14 atoms, 24 k-points): 15 s on 16 vCPUs (AMD EPYC).", "r²SCAN DFPT permittivity and Born charges with their ground state (14 atoms, 75 k-points, 75-point k-mesh for the density and further k-points of its own for the field's response): 10 s on 16 vCPUs (AMD EPYC).", "pydefect, image-charge correction: 2 s on 4 vCPUs (AMD EPYC).", "HSE06 ΔSCF core-level binding energy from a ground state and a spin-polarised core-hole run, 2 runs (84 atoms, 4 k-points): 12 min each on 32 vCPUs (AMD EPYC).", "r²SCAN single point (14 atoms, 24 k-points): 6 s on 4 vCPUs (AMD EPYC).", "r²SCAN ΔSCF core-level binding energy from a ground state and a spin-polarised core-hole run, 2 runs (84 atoms, 4 k-points): 52 to 67 s each on 16 vCPUs (AMD EPYC).", "Together these used 14 vCPU-hours."]}}